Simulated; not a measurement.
{"series": "Ions by the loss of Br from SnClₙBr, in the gas", "what_changes": "the number of Cl ligands, n", "about": "These values are gathered from the members' own records, and the series may have further members that aren't given here. A pair of members is compared in the methods that have both. The methods disagree on it if two put it in opposite orders, each by more than any stated margin, and it's otherwise too close to tell if one is within that margin. Signs are counted likewise. A percentage is null where the mean size is within the margin. Agreement between methods doesn't show that they're right.", "quantities": [{"quantity": "the threshold at 0 K of dissociative attachment, with the electron on what is lost, in eV", "methods_and_checks": ["A threshold is the least energy that an electron has to bring for the parts at rest, with no barrier or resonance calculated, and a negative one means that the step gives out energy. Single points in PySCF, in a triple-zeta basis with diffuse functions (quadruple zeta for CCSD(T)), on ωB97X-D3(BJ) structures, with a shared spin–orbit shift and, unless the value is vertical, zero-point energy. A member may never have been made. Each ion has the lowest form that any start reached. Other isomers weren't searched for, and may lie lower. Thresholds of attachment aren't checked against measurements."], "members": [{"member": "e⁻ + SnBr → Sn + Br⁻", "note": "One determinant may give only part of the spin–orbit lowering of the free Sn, so thresholds that produce it may be too high.", "ωB97M-V": 0.05, "PBE0-D3(BJ)": 0.14, "r²SCAN-D4": 0.15, "B2GP-PLYP-D3(BJ)": 0.15, "CCSD(T)": 0.02}, {"member": "e⁻ + SnClBr → SnCl + Br⁻", "ωB97M-V": 0.04, "PBE0-D3(BJ)": 0.13, "r²SCAN-D4": 0.13, "B2GP-PLYP-D3(BJ)": 0.16, "CCSD(T)": 0.07}, {"member": "e⁻ + SnCl2Br → SnCl2 + Br⁻", "ωB97M-V": -1.96, "PBE0-D3(BJ)": -1.82, "r²SCAN-D4": -1.78, "B2GP-PLYP-D3(BJ)": -1.95, "CCSD(T)": -2.0}, {"member": "e⁻ + SnCl3Br → SnCl3 + Br⁻", "ωB97M-V": -0.28, "PBE0-D3(BJ)": -0.28, "r²SCAN-D4": -0.36, "B2GP-PLYP-D3(BJ)": -0.23, "CCSD(T)": -0.21}], "agreement": {"margin": 0.05, "all methods": {"on_each_member's_sign": {"agree": 2, "disagree": 0, "too_close_to_tell": 2}, "on_each_pair's_order": {"agree": 5, "disagree": 0, "too_close_to_tell": 1}}, "PBE0-D3(BJ) against ωB97M-V": {"on_each_member's_sign": {"agree": 2, "disagree": 0, "too_close_to_tell": 2}, "on_each_pair's_order": {"agree": 5, "disagree": 0, "too_close_to_tell": 1}, "mean_difference": 0.08, "mean_absolute_difference_as_percent_of_the_mean_size": 13.7, "mean_absolute_difference_in_changes_between_members_as_percent_of_their_mean_size": 6.6}, "r²SCAN-D4 against ωB97M-V": {"on_each_member's_sign": {"agree": 2, "disagree": 0, "too_close_to_tell": 2}, "on_each_pair's_order": {"agree": 5, "disagree": 0, "too_close_to_tell": 1}, "mean_difference": 0.0725, "mean_absolute_difference_as_percent_of_the_mean_size": 19.3, "mean_absolute_difference_in_changes_between_members_as_percent_of_their_mean_size": 12.4}, "B2GP-PLYP-D3(BJ) against ωB97M-V": {"on_each_member's_sign": {"agree": 2, "disagree": 0, "too_close_to_tell": 2}, "on_each_pair's_order": {"agree": 5, "disagree": 0, "too_close_to_tell": 1}, "mean_difference": 0.07, "mean_absolute_difference_as_percent_of_the_mean_size": 12.0, "mean_absolute_difference_in_changes_between_members_as_percent_of_their_mean_size": 6.0}, "CCSD(T) against ωB97M-V": {"on_each_member's_sign": {"agree": 2, "disagree": 0, "too_close_to_tell": 2}, "on_each_pair's_order": {"agree": 5, "disagree": 0, "too_close_to_tell": 1}, "mean_difference": 0.0075, "mean_absolute_difference_as_percent_of_the_mean_size": 7.3, "mean_absolute_difference_in_changes_between_members_as_percent_of_their_mean_size": 6.1}}}, {"quantity": "the threshold at 0 K of dissociative ionisation, in eV", "methods_and_checks": ["A threshold is the least energy that an electron has to bring for the parts at rest, with no barrier or resonance calculated, and a negative one means that the step gives out energy. Single points in PySCF, in a triple-zeta basis with diffuse functions (quadruple zeta for CCSD(T)), on ωB97X-D3(BJ) structures, with a shared spin–orbit shift and, unless the value is vertical, zero-point energy. A member may never have been made. Each ion has the lowest form that any start reached. Other isomers weren't searched for, and may lie lower. The check that follows covers only the members that are marked as within it. On 16 measured thresholds of dissociative ionisation (of halomethanes, three hydrides and three carbonyls), ωB97M-V is off by a mean of 0.25 eV (2.1%), which passes the limit of 3% that was set beforehand, as do its trends."], "members": [{"member": "e⁻ + SnBr → Sn⁺ + Br + 2 e⁻", "ωB97M-V": 10.32, "PBE0-D3(BJ)": 10.56, "r²SCAN-D4": 10.73, "B2GP-PLYP-D3(BJ)": 10.44, "CCSD(T)": 10.41}, {"member": "e⁻ + SnClBr → SnCl⁺ + Br + 2 e⁻", "ωB97M-V": 10.43, "PBE0-D3(BJ)": 10.59, "r²SCAN-D4": 10.69, "B2GP-PLYP-D3(BJ)": 10.52, "CCSD(T)": 10.49}, {"member": "e⁻ + SnCl2Br → SnCl2⁺ + Br + 2 e⁻", "ωB97M-V": 11.21, "PBE0-D3(BJ)": 11.29, "r²SCAN-D4": 11.36, "B2GP-PLYP-D3(BJ)": 11.25, "CCSD(T)": 11.26}, {"member": "e⁻ + SnCl3Br → SnCl3⁺ + Br + 2 e⁻", "ωB97M-V": 11.62, "PBE0-D3(BJ)": 11.68, "r²SCAN-D4": 11.75, "B2GP-PLYP-D3(BJ)": 11.68, "CCSD(T)": 11.7}], "agreement": {"margin": 0.05, "all methods": {"on_each_member's_sign": {"agree": 4, "disagree": 0}, "on_each_pair's_order": {"agree": 5, "disagree": 0, "too_close_to_tell": 1}}, "PBE0-D3(BJ) against ωB97M-V": {"on_each_member's_sign": {"agree": 4, "disagree": 0}, "on_each_pair's_order": {"agree": 5, "disagree": 0, "too_close_to_tell": 1}, "mean_difference": 0.135, "mean_absolute_difference_as_percent_of_the_mean_size": 1.2, "mean_absolute_difference_in_changes_between_members_as_percent_of_their_mean_size": 13.2}, "r²SCAN-D4 against ωB97M-V": {"on_each_member's_sign": {"agree": 4, "disagree": 0}, "on_each_pair's_order": {"agree": 5, "disagree": 0, "too_close_to_tell": 1}, "mean_difference": 0.237, "mean_absolute_difference_as_percent_of_the_mean_size": 2.2, "mean_absolute_difference_in_changes_between_members_as_percent_of_their_mean_size": 20.3}, "B2GP-PLYP-D3(BJ) against ωB97M-V": {"on_each_member's_sign": {"agree": 4, "disagree": 0}, "on_each_pair's_order": {"agree": 6, "disagree": 0}, "mean_difference": 0.0775, "mean_absolute_difference_as_percent_of_the_mean_size": 0.7, "mean_absolute_difference_in_changes_between_members_as_percent_of_their_mean_size": 5.8}, "CCSD(T) against ωB97M-V": {"on_each_member's_sign": {"agree": 4, "disagree": 0}, "on_each_pair's_order": {"agree": 6, "disagree": 0}, "mean_difference": 0.07, "mean_absolute_difference_as_percent_of_the_mean_size": 0.6, "mean_absolute_difference_in_changes_between_members_as_percent_of_their_mean_size": 3.0}}}, {"quantity": "the threshold at 0 K of dissociative attachment, with the electron on what remains, in eV", "methods_and_checks": ["A threshold is the least energy that an electron has to bring for the parts at rest, with no barrier or resonance calculated, and a negative one means that the step gives out energy. Single points in PySCF, in a triple-zeta basis with diffuse functions (quadruple zeta for CCSD(T)), on ωB97X-D3(BJ) structures, with a shared spin–orbit shift and, unless the value is vertical, zero-point energy. A member may never have been made. Each ion has the lowest form that any start reached. Other isomers weren't searched for, and may lie lower. Thresholds of attachment aren't checked against measurements."], "members": [{"member": "e⁻ + SnBr → Sn⁻ + Br", "ωB97M-V": 2.17, "PBE0-D3(BJ)": 2.16, "r²SCAN-D4": 2.12, "B2GP-PLYP-D3(BJ)": 2.26, "CCSD(T)": 2.04}, {"member": "e⁻ + SnClBr → SnCl⁻ + Br", "ωB97M-V": 1.97, "PBE0-D3(BJ)": 2.02, "r²SCAN-D4": 2.01, "B2GP-PLYP-D3(BJ)": 2.09, "CCSD(T)": 1.97}, {"member": "e⁻ + SnCl2Br → SnCl2⁻ + Br", "ωB97M-V": -0.33, "PBE0-D3(BJ)": -0.17, "r²SCAN-D4": -0.11, "B2GP-PLYP-D3(BJ)": -0.28, "CCSD(T)": -0.32}, {"member": "e⁻ + SnCl3Br → SnCl3⁻ + Br", "ωB97M-V": -1.14, "PBE0-D3(BJ)": -1.01, "r²SCAN-D4": -1.01, "B2GP-PLYP-D3(BJ)": -1.13, "CCSD(T)": -1.08}], "agreement": {"margin": 0.05, "all methods": {"on_each_member's_sign": {"agree": 4, "disagree": 0}, "on_each_pair's_order": {"agree": 6, "disagree": 0}}, "PBE0-D3(BJ) against ωB97M-V": {"on_each_member's_sign": {"agree": 4, "disagree": 0}, "on_each_pair's_order": {"agree": 6, "disagree": 0}, "mean_difference": 0.0825, "mean_absolute_difference_as_percent_of_the_mean_size": 6.2, "mean_absolute_difference_in_changes_between_members_as_percent_of_their_mean_size": 4.8}, "r²SCAN-D4 against ωB97M-V": {"on_each_member's_sign": {"agree": 4, "disagree": 0}, "on_each_pair's_order": {"agree": 6, "disagree": 0}, "mean_difference": 0.085, "mean_absolute_difference_as_percent_of_the_mean_size": 7.8, "mean_absolute_difference_in_changes_between_members_as_percent_of_their_mean_size": 7.4}, "B2GP-PLYP-D3(BJ) against ωB97M-V": {"on_each_member's_sign": {"agree": 4, "disagree": 0}, "on_each_pair's_order": {"agree": 6, "disagree": 0}, "mean_difference": 0.0675, "mean_absolute_difference_as_percent_of_the_mean_size": 4.8, "mean_absolute_difference_in_changes_between_members_as_percent_of_their_mean_size": 3.0}, "CCSD(T) against ωB97M-V": {"on_each_member's_sign": {"agree": 4, "disagree": 0}, "on_each_pair's_order": {"agree": 6, "disagree": 0}, "mean_difference": -0.015, "mean_absolute_difference_as_percent_of_the_mean_size": 3.6, "mean_absolute_difference_in_changes_between_members_as_percent_of_their_mean_size": 4.7}}}]}